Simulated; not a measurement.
{"formula": "ScZnAl2", "space_group": "P4/mmm", "property": "phonon-limited electrical resistivity", "method": {"name": "Harmonic phonons and their coupling to the electrons by linear response in r²SCAN, without spin–orbit coupling, and then the Boltzmann equation, whose result our own script scales to the converged plasma energy", "program": "dft", "known_error": "In our tests it gave 0.35 to 1.6 times the measured resistivities of 37 compounds, and typically 0.85 times."}, "notes": ["The mesh of phonons stands for a supercell 12 Å wide. The electrons' smearing of 0.4 eV, with which the phonons were calculated, can hide a weak charge-density wave. For the sums over the Fermi surface, the phonons and their coupling were interpolated onto a much denser mesh.", "The resistivity that is given without an axis is the inverse of the conductivity's mean over directions, the mean free path is a mean too, and the plasma energy a root mean square.", "In our tests on 20 superconductors, λ in r²SCAN was typically 1.5 times the value inferred from experiment."], "caution": "Some of these results are doubtful; see the notes after them.", "values": {"resistivity_300K_microohm_cm": 7.5, "resistivity_by_axis_300K_microohm_cm": {"a": 7.7, "c": 7.1}, "resistivity_rise_300K_percent_per_K": 0.39, "resistivity_77K_microohm_cm": 0.82, "resistivity_of_8nm_wire_along_best_of_three_axes_300K_microohm_cm": 20, "current_weighted_mean_free_path_300K_nm": 20, "drude_lifetime_300K_fs": 21, "electronic_thermal_conductivity_by_wiedemann_franz_300K_W_per_m_K": 97, "plasma_energy_eV": 5.6, "plasma_energy_by_axis_eV": {"a": 5.5, "c": 5.8}, "root_mean_square_fermi_speed_1e6_m_per_s": 0.84, "states_of_both_spins_at_fermi_level_per_eV_per_atom": 0.29, "electron_phonon_coupling_lambda": 0.2, "transport_electron_phonon_coupling": 0.21, "phonon_energy_below_which_half_of_the_transport_coupling_lies_meV": 24, "phonon_energy_below_which_half_of_the_resistivity_at_77K_lies_meV": 18}, "structure": {"cell": {"a": 4.07, "c": 4.049}, "sites": [["Sc", "1a", 0, 0, 0], ["Zn", "1c", 0.5, 0.5, 0], ["Al", "2e", 0, 0.5, 0.5]], "relaxed_in": "r²SCAN", "starting_structure": "a calculated one, made by putting other elements into a structure from the Materials Project or the Crystallography Open Database and relaxing it with the learned potential PET-OMat"}, "ground_state": {"method": "r²SCAN", "program": "dft", "energy_above_hull_meV_per_atom": 3, "magnetic_order": "none"}, "notes_on_the_results": {"notes": ["In μΩ cm, the resistivity is 1207 times the transport coupling, λ_tr, over the square of the plasma energy in eV, times 0.92 for how fully 300 K excites the phonons, and times 0.99 for the rest: the current favours the states that scatter least, and the bands change within kT of the Fermi level. The rise with temperature and the value at 77 K are by Ziman's formula, which at 77 K lay 10 to 80% above the full Boltzmann equation in our tests.", "The wire is a square one along c, the best of three directions at right angles, whose walls scatter every electron diffusely. Wires in other directions may differ: in our two tests on cubic metals, they gave up to 7% more in NiAl, and about twice as much in ReO₃.", "The mean free path isn't scaled to the converged plasma energy, and its convergence with the mesh for the Fermi surface wasn't checked. With an eighth of the points on the mesh for the Fermi surface, the resistivity comes out 1% lower, and changes by up to 2% along single directions, and the wire's differs by 4%. The full mesh's density of states is within 3% of the converged one. The phonons' own mesh wasn't refined. The phonons were calculated directly at none of the wavevectors that would double the primitive cell, so an instability there could be missed."]}, "run_times": {"this_property": ["r²SCAN single point (4 atoms, 128 k-points): 5 s on 4 vCPUs (Intel Xeon Platinum 8488C).", "r²SCAN relaxation, 2 runs (4 atoms): 5 s (588 k-points, 4 steps) and 20 s (3,168 k-points, 3 steps) on 4 vCPUs (Intel Xeon).", "r²SCAN DFPT electron–phonon coupling with its ground state, Boltzmann resistivity and Eliashberg equations (4 atoms, 9×9×9 k-mesh, 3×3×3 q-mesh, 24×24×24 fine k- and q-mesh): 23 min on 16 vCPUs (AMD EPYC).", "Together these used 6.2 vCPU-hours."]}}